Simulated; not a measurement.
{"material": "amorphous SiO₂/largely crystalline HfO₂ with an oxide layer of 50% Ca and 50% Sr", "family": "dipole layers between amorphous silica and largely crystalline hafnia", "design": {"dopant": "Sr", "codopant": "Ca", "share": 50}, "added_cations_1e14_per_cm2": {"Ca": 3.63, "Sr": 3.63}, "method": "Learned potentials made this structure. NEP89 quenched the two films, and PET-MAD relaxed them, and then, with every mass set to 25 u, melted the middle of the stack at 5000 K, held it at 3200 K for 4.5 ps, cooled it to 1400 K in 9 ps and then to 100 K, and relaxed it. r²SCAN at 500 eV (PAW, Γ point, dipole correction) then relaxed it for up to 12 steps, towards 0.12 eV/Å. Atoms tagged 0 stayed where the potentials put them, and those tagged 2 moved as one body. The undoped stacks' and crystalline oxides' values were calculated beforehand in the DFT code, with the same PAW files. A threshold shift is the vacuum step of a blank, which is the same stack with a layer of HfO₂, less this stack's.", "check_against_measurements": "This method missed its check: for six elements, differences between mean shifts were 0.32 V off, where 0.25 was allowed and predicting no change gives 0.44. That supports a large change's direction, and not its size. The other quantities are unchecked. No measured shift was compared for Ca. Measured with Sr alone, in other stacks: the most negative of five caps of unknown dose (Kirsch et al., Applied Physics Letters, 2008), whose shifts were 0.25 to 0.6 V in size (Sivasubramani et al., VLSI Symposium 2007).", "limits": "There is no silicon channel, gate metal or fixed charge, and the layer was put at the interface by hand. The potentials have no explicit long-range electrostatics. PET-MAD's energies favour large dipoles more than r²SCAN's do, so it probably exaggerates differences between layers. The slab's free faces can set its gap. The melt's height is fixed by an assumed volume for each oxide, which the added thickness mostly repeats.", "note": "This is one small glass. Its step scatters from glass to glass by 0.6 to 1.2 V, depending on the layer, so only the mean of many is a prediction. A state's shares are as the DFT code divides it among the atoms, and another division would give other shares.", "zero_of_the_shifts": "The blank only adds HfO₂ to HfO₂, which should shift nothing, yet its vacuum step lies 0.26 ± 0.05 V from that of the stack with no layer, for an unknown cause. So the zero of these shifts is unsure by about that much, and those from the blank were mostly more negative than the measured ones.", "threshold_shift_of_all_cells_V": {"mean": -1.178, "standard_error": 0.075, "cells": 127, "mean_from_the_stack_with_no_layer": -0.917}, "r2SCAN": {"vacuum_step_hafnia_less_silica_eV": 1.787, "slab_gap_eV": 3.321, "highest_filled_state_shares": {"Si": 0.0, "O": 0.96, "Hf": 0.04, "Sr": 0.0, "Ca": 0.0}, "lowest_empty_state_shares": {"Si": 0.3, "O": 0.65, "Hf": 0.0, "Sr": 0.03, "Ca": 0.02}, "threshold_shift_V": -2.183, "largest_force_left_eV_per_angstrom": 0.112, "dopants": {"Ca": {"effective_coordination_number": 5.16, "oxygen_bond_angstrom": 2.362, "share_of_its_oxygens_on_Si": 0.76, "share_of_its_oxygens_on_Hf": 0.48}, "Sr": {"effective_coordination_number": 5.95, "oxygen_bond_angstrom": 2.556, "share_of_its_oxygens_on_Si": 0.77, "share_of_its_oxygens_on_Hf": 0.38}}, "Si_O_Si_bridges": 40, "oxygens_on_one_Si": 17, "O_O_bonds": 0}, "structure_from_the_learned_potentials": {"cell_angstrom": [10.5, 10.5, 30.0], "elements": "Si O O Si Si Si Si O O Si Si O Si O O O O O O Si O O Si O O O O Si O Si O Si O O O O O O Si O O O Si O Si O Si Si O Si O Si Si O O Si O O O O O O O Si O Si O O O O O O O O O O Hf O O O O O O Hf Hf O Hf Hf Hf Hf O Hf O O Hf Hf Hf O O O O O O Hf Hf O O O O O O O Hf O O Hf O O O O O Hf O Hf O O O O O O O Hf O Hf O Hf Hf O O O Hf O Hf Hf Sr Sr O O Ca Sr Ca O O O O O Ca O Sr Ca", "tags": "1110011111001010100011011001101010001010101110000111001010011011011101011112112112111111121112112111212211211121221112212111221212211211211122111111111111111111", "positions_angstrom": [[4.606, 2.112, 14.488], [4.169, 4.292, 10.921], [5.561, 6.146, 14.285], [3.596, 3.694, 6.739], [5.059, 10.08, 8.559], [9.715, 10.4, 14.112], [0.792, 4.954, 10.3], [5.956, 8.743, 14.686], [0.592, 0.771, 14.465], [1.645, 7.117, 14.92], [6.963, 6.134, 8.326], [6.933, 4.547, 8.617], [9.886, 9.268, 11.076], [4.485, 0.013, 5.349], [8.711, 4.056, 13.536], [4.47, 0.942, 7.863], [1.79, 0.89, 16.802], [0.477, 1.61, 8.006], [4.698, 9.013, 7.411], [1.615, 8.083, 7.198], [0.385, 8.013, 11.104], [10.231, 5.835, 9.436], [4.222, 6.594, 6.692], [8.32, 0.659, 14.221], [8.008, 3.476, 10.955], [10.227, 4.294, 7.348], [6.672, 10.283, 8.726], [7.579, 7.246, 11.153], [4.834, 10.054, 12.246], [5.058, 1.201, 6.346], [8.405, 8.608, 10.858], [3.952, 9.093, 5.947], [10.061, 10.368, 9.865], [4.401, 7.62, 5.411], [2.312, 8.982, 5.989], [0.42, 6.954, 7.126], [2.859, 6.048, 15.226], [8.428, 6.353, 7.624], [4.215, 3.055, 9.874], [5.656, 6.439, 7.434], [8.428, 5.957, 11.57], [4.059, 3.789, 8.287], [4.04, 9.029, 11.39], [3.273, 1.842, 10.194], [7.206, 3.236, 9.558], [4.502, 2.638, 5.895], [7.608, 0.792, 7.827], [0.862, 3.185, 7.823], [8.03, 2.126, 8.698], [6.473, 7.437, 13.92], [4.161, 3.668, 14.785], [1.796, 1.506, 15.312], [9.959, 5.845, 7.864], [2.048, 3.235, 6.723], [9.9, 10.039, 12.502], [10.395, 0.1, 8.26], [6.745, 6.924, 9.731], [1.39, 3.783, 9.25], [3.802, 5.15, 6.091], [4.468, 9.251, 9.815], [1.755, 7.243, 13.271], [8.996, 0.065, 7.398], [1.893, 6.054, 10.851], [1.879, 7.638, 11.712], [0.916, 9.347, 7.999], [8.888, 4.444, 12.012], [5.805, 2.518, 9.896], [10.478, 4.294, 11.534], [6.688, 1.162, 6.51], [2.405, 9.295, 11.52], [2.917, 7.122, 7.607], [7.993, 7.032, 14.329], [3.839, 7.598, 21.273], [1.448, 3.783, 20.075], [9.578, 0.558, 17.284], [6.788, 0.336, 24.651], [8.221, 4.608, 18.784], [9.732, 9.17, 15.204], [8.718, 6.112, 23.011], [7.44, 8.015, 17.01], [6.505, 1.654, 19.859], [9.982, 4.072, 22.27], [1.926, 9.685, 18.503], [8.466, 1.189, 18.786], [8.218, 8.351, 18.956], [9.945, 8.127, 17.753], [2.784, 1.078, 18.806], [5.436, 6.383, 20.008], [0.226, 2.5, 21.191], [5.315, 5.912, 23.521], [9.168, 7.696, 20.856], [5.654, 2.401, 21.691], [4.695, 0.707, 18.317], [3.628, 9.503, 23.479], [5.7, 10.166, 19.854], [10.374, 6.067, 21.64], [7.654, 7.69, 22.305], [3.722, 10.264, 20.547], [5.004, 4.659, 17.198], [5.755, 1.712, 15.519], [6.7, 4.913, 24.495], [1.252, 4.711, 17.26], [0.42, 7.613, 22.775], [5.548, 9.954, 23.461], [2.891, 8.216, 19.484], [6.736, 8.506, 20.602], [7.462, 2.778, 22.562], [6.295, 6.16, 21.783], [7.395, 2.879, 17.736], [6.273, 4.297, 19.74], [2.04, 2.575, 22.396], [2.699, 6.889, 18.01], [2.792, 0.647, 22.224], [6.113, 7.983, 23.631], [1.643, 3.095, 15.274], [0.548, 9.637, 16.948], [4.096, 2.545, 20.33], [6.433, 0.368, 21.844], [4.674, 4.199, 22.498], [9.921, 5.432, 19.601], [3.561, 6.644, 24.023], [2.952, 4.156, 21.439], [8.623, 5.263, 16.835], [8.957, 7.211, 16.038], [8.596, 9.369, 22.922], [9.94, 0.904, 22.366], [3.644, 5.325, 19.849], [8.952, 2.499, 24.6], [1.224, 7.341, 20.18], [1.888, 5.738, 21.989], [4.508, 1.39, 23.048], [1.47, 5.556, 19.008], [3.324, 2.813, 17.805], [8.23, 1.028, 23.482], [1.829, 8.512, 15.708], [10.188, 9.421, 21.678], [8.354, 4.155, 23.696], [9.266, 10.123, 19.929], [1.491, 1.054, 20.416], [9.275, 2.78, 19.727], [2.511, 7.771, 22.779], [1.506, 9.702, 22.527], [5.348, 2.934, 18.483], [3.088, 4.315, 16.451], [4.136, 6.195, 9.695], [6.85, 0.856, 12.278], [7.162, 10.083, 18.405], [4.896, 8.15, 18.896], [10.259, 4.244, 15.467], [6.75, 4.154, 15.371], [3.046, 1.061, 12.177], [7.337, 6.441, 19.089], [6.464, 7.601, 12.25], [3.755, 7.418, 11.657], [0.218, 6.423, 15.214], [5.014, 2.14, 12.941], [3.878, 5.288, 13.125], [3.209, 1.173, 14.542], [4.723, 7.423, 16.501], [7.033, 10.292, 15.966]]}, "structure_after_r2SCAN": {"cell_angstrom": [10.5, 10.5, 30.0], "elements": "Si O O Si Si Si Si O O Si Si O Si O O O O O O Si O O Si O O O O Si O Si O Si O O O O O O Si O O O Si O Si O Si Si O Si O Si Si O O Si O O O O O O O Si O Si O O O O O O O O O O Hf O O O O O O Hf Hf O Hf Hf Hf Hf O Hf O O Hf Hf Hf O O O O O O Hf Hf O O O O O O O Hf O O Hf O O O O O Hf O Hf O O O O O O O Hf O Hf O Hf Hf O O O Hf O Hf Hf Sr Sr O O Ca Sr Ca O O O O O Ca O Sr Ca", "tags": "1110011111001010100011011001101010001010101110000111001010011011011101011112112112111111121112112111212211211121221112212111221212211211211122111111111111111111", "positions_angstrom": [[4.238, 2.268, 14.386], [4.216, 4.429, 10.806], [5.273, 6.138, 14.028], [3.596, 3.694, 6.739], [5.059, 10.08, 8.559], [9.556, 10.485, 13.876], [0.785, 4.96, 10.305], [5.656, 8.77, 14.448], [0.335, 0.95, 14.343], [1.336, 7.319, 14.774], [6.963, 6.134, 8.326], [6.933, 4.547, 8.617], [9.864, 9.271, 10.982], [4.485, 0.013, 5.349], [8.549, 4.113, 13.484], [4.47, 0.942, 7.863], [1.265, 1.257, 16.732], [0.477, 1.61, 8.006], [4.698, 9.013, 7.411], [1.615, 8.083, 7.198], [0.364, 8.027, 10.774], [10.226, 5.819, 9.427], [4.222, 6.594, 6.692], [8.147, 0.692, 13.752], [7.952, 3.5, 10.939], [10.227, 4.294, 7.348], [6.672, 10.283, 8.726], [7.521, 7.298, 11.118], [4.504, 10.377, 12.246], [5.058, 1.201, 6.346], [8.373, 8.637, 10.873], [3.952, 9.093, 5.947], [10.002, 10.421, 9.828], [4.401, 7.62, 5.411], [2.312, 8.982, 5.989], [0.42, 6.954, 7.126], [2.566, 6.248, 15.02], [8.428, 6.353, 7.624], [4.186, 3.127, 9.86], [5.656, 6.439, 7.434], [8.364, 5.998, 11.518], [4.059, 3.789, 8.287], [3.839, 9.272, 11.379], [3.213, 1.938, 10.182], [7.182, 3.233, 9.54], [4.502, 2.638, 5.895], [7.608, 0.792, 7.827], [0.862, 3.185, 7.823], [8.03, 2.126, 8.698], [6.181, 7.444, 13.735], [4.034, 3.742, 15.039], [1.478, 1.762, 15.219], [9.959, 5.845, 7.864], [2.048, 3.235, 6.723], [10.076, 9.979, 12.406], [10.395, 0.1, 8.26], [6.751, 6.986, 9.668], [1.39, 3.783, 9.25], [3.802, 5.15, 6.091], [4.461, 9.318, 9.843], [1.371, 7.552, 13.15], [8.996, 0.065, 7.398], [1.873, 6.043, 10.897], [1.763, 7.769, 11.62], [0.916, 9.347, 7.999], [8.817, 4.491, 11.974], [5.772, 2.535, 9.91], [10.413, 4.308, 11.516], [6.688, 1.162, 6.51], [2.206, 9.486, 11.338], [2.917, 7.122, 7.607], [7.689, 7.049, 14.198], [3.399, 7.784, 21.028], [1.021, 3.935, 19.857], [9.055, 0.717, 16.979], [6.344, 0.524, 24.423], [7.82, 4.787, 18.632], [9.406, 9.311, 15.015], [8.274, 6.301, 22.782], [7.11, 8.168, 16.787], [6.097, 1.839, 19.644], [9.538, 4.26, 22.041], [1.571, 9.907, 18.248], [8.001, 1.358, 18.539], [7.792, 8.539, 18.756], [9.582, 8.342, 17.571], [2.378, 1.331, 18.634], [4.993, 6.52, 19.743], [-0.224, 2.685, 20.971], [4.871, 6.101, 23.292], [8.743, 7.888, 20.635], [5.221, 2.602, 21.488], [4.282, 0.955, 18.094], [3.184, 9.692, 23.25], [5.267, 10.356, 19.624], [9.919, 6.256, 21.453], [7.21, 7.879, 22.076], [3.286, 10.445, 20.296], [4.671, 5.076, 17.222], [5.674, 1.699, 14.798], [6.256, 5.102, 24.266], [0.894, 4.854, 17.126], [-0.024, 7.802, 22.546], [5.104, 10.143, 23.232], [2.484, 8.424, 19.248], [6.342, 8.729, 20.358], [7.018, 2.967, 22.333], [5.823, 6.381, 21.535], [6.916, 3.097, 17.512], [5.886, 4.444, 19.658], [1.596, 2.764, 22.167], [2.318, 7.012, 17.801], [2.348, 0.836, 21.995], [5.669, 8.171, 23.402], [1.422, 3.345, 14.991], [0.152, 9.861, 16.77], [3.646, 2.698, 20.146], [5.989, 0.556, 21.615], [4.23, 4.388, 22.269], [9.507, 5.62, 19.418], [3.117, 6.832, 23.794], [2.503, 4.332, 21.256], [8.318, 5.424, 16.699], [8.665, 7.334, 15.897], [8.152, 9.558, 22.694], [9.496, 1.092, 22.138], [3.204, 5.457, 19.649], [8.508, 2.688, 24.372], [0.816, 7.576, 19.948], [1.444, 5.927, 21.76], [4.064, 1.578, 22.819], [1.054, 5.749, 18.864], [2.98, 3.071, 17.636], [7.786, 1.216, 23.253], [1.48, 8.715, 15.582], [9.751, 9.616, 21.456], [7.91, 4.343, 23.467], [8.839, 10.327, 19.672], [1.04, 1.222, 20.207], [8.834, 2.952, 19.477], [2.067, 7.959, 22.55], [1.062, 9.891, 22.298], [4.945, 3.161, 18.368], [2.802, 4.666, 16.433], [4.192, 6.435, 9.801], [6.364, 1.395, 12.354], [6.716, 10.256, 18.149], [4.488, 8.345, 18.667], [10.002, 4.391, 15.382], [6.492, 4.356, 15.291], [2.535, 1.205, 12.105], [6.925, 6.605, 18.888], [6.272, 7.619, 12.065], [3.543, 7.654, 11.683], [-0.071, 6.578, 15.075], [4.191, 2.634, 12.808], [3.63, 5.008, 13.049], [2.933, 1.27, 14.623], [4.382, 7.699, 16.302], [6.923, 10.346, 15.622]]}, "run_times": ["melt and quench of 2 cells with the learned potential PET-MAD, 64 runs (160 atoms): 1,929 to 5,325 s each on 4 vCPUs (AMD EPYC, Intel Xeon).", "r²SCAN relaxation, 127 runs (160 atoms): 106 to 887 s each on 16 vCPUs (AMD EPYC, Intel Xeon).", "HSE06 single point, 4 runs (160 atoms): 398 to 723 s each on 16 vCPUs (AMD EPYC, Intel Xeon)."]}